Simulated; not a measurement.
{"formula": "Nb3B2", "space_group": "P4/mbm", "property": "core-level shift in X-ray photoemission", "of": {"line": "B 1s", "reference": "ZrB₂, in space group 191"}, "method": {"name": "r²SCAN without spin–orbit coupling, with a core electron lifted to the Fermi level on one atom in a supercell of 40 atoms, and the valence electrons relaxed (ΔSCF). Our own script subtracts the reference crystal's result", "program": "VASP 6.6.1", "known_error": "In our tests on 43 lines of metals it missed the measured shifts by 0.3 eV on average, and Pd's and Pt's in intermetallics were about 0.6 too high."}, "notes": ["A positive shift is a higher binding energy than the reference's. The initial-state part is from the level's depth in the ground state, and the screening part is positive where the hole is screened less well than in the reference. Satellites, vibrations and surfaces are left out.", "The level's depth is from the crystal's own cell, and the screening part from two runs of the supercell with the same settings, with the hole and without. There the hole's atom is a species of its own, and the others may have softer PAW files.", "The reference was calculated at its measured structure."], "structure": {"cell": {"a": 6.206, "c": 3.296}, "sites": [["Nb", "2a", 0, 0, 0], ["Nb", "4h", 0.1784, 0.6784, 0.5], ["B", "4g", 0.3946, 0.8946, 0]], "relaxed_in": "r²SCAN", "starting_structure": "a calculated one from the Materials Project"}, "values": {"binding_energy_from_the_fermi_level_eV": 187.05, "binding_energy_shift_eV": -0.85, "initial_state_part_eV": -0.54, "screening_part_eV": -0.3, "counted_from": "the Fermi level", "reference_counted_from": "the Fermi level"}, "ground_state": {"method": "r²SCAN", "program": "our DFT code", "energy_above_hull_meV_per_atom": 0, "magnetic_order": "none"}, "run_times": {"this_property": ["VASP, r²SCAN ground state with its core levels, 2 runs: 29 s (3 atoms, 8,379 k-points) and 55 s (10 atoms, 640 k-points) on 16 vCPUs (AMD EPYC).", "VASP, r²SCAN ΔSCF core-level binding energy from a ground state and a core-hole run, 2 runs: 10 min (40 atoms, 75 k-points) and 12 min (81 atoms, 48 k-points) on 16 vCPUs (AMD EPYC).", "Together these used 6.4 vCPU-hours.", "Its runs, timed or not, include those on its reference."]}}